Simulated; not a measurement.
{"formula": "BaAu2SnS4", "space_group": "C222_1", "property": "Bader charges", "method": {"name": "r²SCAN+rVV10, with Bader's analysis of the density", "program": "our DFT code", "known_error": "In our tests on over 100 crystals, our DFT code's and VASP's mean charges of an element differed by 0.01 e in the median, and by about 0.3 e at most, in perchlorates, where our DFT code's match a calculation with all the electrons."}, "notes": ["A Bader charge is not an oxidation state: in a salt it's usually smaller, and in an alloy it also counts how the atoms share the space.", "Our own script averages the atoms' charges, and gives any maximum of the density on a bond between two like atoms of a non-metal or metalloid to those atoms.", "The values leave out spin–orbit coupling."], "caution": "The crystal's structure or ground state is in some doubt; see the notes after the results.", "values": {"mean_charges_e": {"Ba": 1.55, "Au": 0.08, "Sn": 1.55, "S": -0.82}, "mean_basin_volumes_Å3": {"Ba": 27.1, "Au": 25.1, "Sn": 17.8, "S": 26.7}}, "structure": {"cell": {"a": 6.709, "b": 10.987, "c": 10.957}, "sites": [["Ba", "4b", 0, 0.2201, 0.25], ["Au", "8c", 0.003, 0.0932, 0.5971], ["Sn", "4a", 0.4988, 0, 0], ["S", "8c", 0.2152, 0.3222, 0.0055], ["S", "8c", 0.2137, 0.4884, 0.3201]], "relaxed_in": "r²SCAN+rVV10", "starting_structure": "a calculated one from the Open Quantum Materials Database"}, "ground_state": {"method": "r²SCAN+rVV10", "program": "our DFT code", "energy_above_hull_meV_per_atom": 0, "magnetic_order": "none"}, "notes_on_the_results": {"notes": ["The remaining notes are on the crystal's structure and ground state.", "At its size, the gap in r²SCAN+rVV10 is typically 20 to 40% too narrow, by our tests, and can be under half the real one."]}, "run_times": {"this_property": ["Our DFT code, r²SCAN+rVV10 single point with Bader charges (16 atoms, 108 k-points): 17 s on 16 vCPUs (Intel Xeon)."]}}